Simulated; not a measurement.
{"formula": "Na2Te2O7", "space_group": "Imma", "property": "electronic permittivity and Born charges", "method": {"name": "HSE06 perturbation theory, with the ions held, on the structure from r²SCAN", "program": "dft", "known_error": "In our tests of HSE06 on 19 crystals without moments, the electronic permittivity was typically 2% from the measured one, and at worst 35% too low."}, "notes": ["The indices and the reflectance, at normal incidence, hold well below the gap and above the vibrations, and the polarisability is by Clausius and Mossotti's relation. A single permittivity is a mean over directions, and the single index and the reflectance follow from the mean electronic permittivity. The principal indices are listed lowest first, and the birefringence is their spread.", "Tensors have x along a and y in the plane of a and b, and a Born tensor is that of the atom at its site's listed position, with a row for each direction of the field. An element's sites are numbered in the structure's order.", "The structure's stability wasn't tested in HSE06.", "The values leave out spin–orbit coupling.", "The remaining notes are on the crystal's structure and ground state.", "The gap in r²SCAN is typically 20 to 30% too narrow, by our tests."], "caution": "Some of these results are doubtful; see the notes after them.", "values": {"electronic_permittivity": 3.36, "refractive_index": 1.83, "principal_refractive_indices": [1.792, 1.849, 1.856], "birefringence": 0.064, "reflectance_below_the_gap": 0.086, "electronic_polarisability_Å3_per_formula_unit": 14.4, "electronic_permittivity_tensor": [[3.44, 0, 0], [0, 3.42, 0], [0, 0, 3.21]], "born_charges_e": [{"site": "Na1", "mean": 1.17, "tensor": [[1.21, 0, 0], [0, 0.99, -0.18], [0, -0.07, 1.33]]}, {"site": "Na2", "mean": 1.19, "tensor": [[1.06, 0, -0.15], [0, 1.25, 0], [-0.37, 0, 1.26]]}, {"site": "Te1", "mean": 5.21, "tensor": [[5.62, 0, 0], [0, 6.02, 1.27], [0, 2.31, 4.0]]}, {"site": "Te2", "mean": 5.69, "tensor": [[6.48, 0, 0.98], [0, 5.75, 0], [0.52, 0, 4.85]]}, {"site": "O1", "mean": -2.14, "tensor": [[-3.79, 0, 0], [0, -1.33, 0], [0, 0, -1.32]]}, {"site": "O2", "mean": -1.51, "tensor": [[-1.33, 0, 0], [0, -1.53, 0.06], [0, -0.09, -1.65]]}, {"site": "O3", "mean": -2.03, "tensor": [[-1.98, -0.83, -0.58], [-0.86, -2.4, -0.87], [-0.55, -0.88, -1.7]]}]}, "structure": {"cell": {"a": 7.251, "b": 10.124, "c": 7.46}, "sites": [["Na", "4a", 0, 0, 0], ["Na", "4c", 0.25, 0.25, 0.25], ["Te", "4b", 0, 0, 0.5], ["Te", "4d", 0.25, 0.25, 0.75], ["O", "4e", 0, 0.25, 0.8406], ["O", "8h", 0, 0.0815, 0.2816], ["O", "16j", 0.2069, 0.1208, 0.5689]], "relaxed_in": "r²SCAN", "starting_structure": "a calculated one from the Materials Project"}, "ground_state": {"method": "r²SCAN", "program": "dft", "energy_above_hull_meV_per_atom": 0, "magnetic_order": "none"}, "notes_on_the_results": {"notes": ["Those differ slightly, which adds to the error of any difference between the runs, and can by itself fail a check.", "The field's k-mesh was a little too coarse. So HSE06's response is corrected by two thirds of the change that r²SCAN shows from that mesh to a converged one, since HSE06's electronic permittivity changed by about that share in our tests. Uncorrected, the mean electronic permittivity is 3.33."]}, "run_times": {"this_property": ["HSE06 single point (22 atoms, 16 k-points): 14 s on 16 vCPUs (AMD EPYC).", "HSE06 DFPT permittivity and Born charges with their ground state (22 atoms, 16 k-points): 10 min on 16 vCPUs (AMD EPYC).", "r²SCAN DFPT permittivity and Born charges with their ground state (22 atoms, 16 k-points): 72 s on 16 vCPUs (AMD EPYC).", "r²SCAN DFPT permittivity and Born charges with their ground state (22 atoms, 72 k-points, further k-points of its own for the field's response): 44 s on 16 vCPUs (AMD EPYC).", "Together these used 3.3 vCPU-hours."]}}